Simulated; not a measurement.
{"formula": "PbTe", "space_group": "Fm-3m", "property": "a first look at the phonon spectrum and its stability", "method": {"name": "harmonic phonons in a learned potential, starting from the crystal as relaxed in r²SCAN+rVV10", "program": "the learned potential PET-OMat", "settings": {"potential": "PET-OMat"}, "run_in": "PET-OMat", "by_quantity": ["highest phonon at Γ without LO–TO splitting: PET-OMat, harmonic, on a structure that the potential relaxed and DFT didn't; negative for an imaginary frequency, though too near zero to be told from a real one"], "in_general": "The potential, and not DFT, relaxes the crystal. Force constants come from moving each atom in a supercell. A potential has no electric fields or spins, so the LO–TO splitting is missing. In PET-MAD, 14 of 217 non-magnetic crystals known at room temperature have imaginary modes, and nine in ten of the stable ones' entropies lie within 8% of measured ones (CRC Handbook; Robie and Hemingway, 1995). The potential gives the forces, and no DFT is run. Our own scripts relax the crystal, and find the force constants and frequencies at the calculated wavevectors. phonopy interpolates, and the scripts sum over its modes."}, "notes": ["Dispersion: every mode's frequency in cm⁻¹ along three lines from Γ, in the reciprocal axes of the conventional cell, up to the wave that doubles the primitive cell. A point with * is interpolated."], "caution": "Some of these results are doubtful; see the notes after them.", "values": {"has_no_imaginary_phonon_by_a_learned_potential": false, "lowest_optical_phonon_at_Γ_(negative_if_imaginary)_by_a_learned_potential_in_cm⁻¹": -8, "highest_phonon_at_Γ_without_the_LO_shift_by_a_learned_potential_in_cm⁻¹": -8, "lowest_phonon_among_the_waves_that_double_the_cell_(negative_if_imaginary)_by_a_learned_potential_in_cm⁻¹": 19, "most_imaginary_phonon_(negative_or_0_if_there_is_none)_by_a_learned_potential_in_cm⁻¹": -8, "top_of_the_phonon_spectrum_by_a_learned_potential_in_cm⁻¹": 124, "mean_phonon_frequency_by_a_learned_potential_in_cm⁻¹": null, "ratio_of_the_lowest_phonon_gap's_upper_edge_to_its_lower_(1_if_there_is_no_gap)_by_a_learned_potential": null, "zero-point_energy_by_a_learned_potential_in_meV_per_atom": null, "vibrational_entropy_at_298_K_by_a_learned_potential_in_J/(K·mol_of_atoms)": null, "harmonic_heat_capacity_at_298_K_by_a_learned_potential_in_J/(K·mol_of_atoms)": null}, "structure": {"cell": {"a": 6.492}, "sites": [["Pb", "4a", 0, 0, 0], ["Te", "4b", 0.5, 0.5, 0.5]], "relaxed_in": "r²SCAN+rVV10", "starting_structure": "a measured one from the Crystallography Open Database"}, "notes_on_the_results": {"notes": ["Harmonic phonons in the learned potential PET-OMat, which learned PBE, from moving each atom in a supercell at least 22 Å across. The potential itself relaxed the crystal, to 35.48 Å³ per atom, and every value here is for that structure, which DFT didn't relax. The potential has no electric fields, so a polar insulator's LO–TO splitting is missing, and the top of its spectrum may be too low.", "Stability: there are imaginary modes at 1 of the 11 wavevectors that were calculated. The lowest mode is 8i cm⁻¹ at Γ. It has 62% of its kinetic energy on Te and 38% on Pb. Te moves furthest. So in this potential the crystal would distort at 0 K. A potential can invent such a mode, and only DFT can settle it.", "At Γ the optical modes are at 8i (×3) cm⁻¹. The whole spectrum's top is 124 cm⁻¹.", "On the zone's boundary, where a wave doubles the cell, the lowest mode at each point is 19 cm⁻¹ at X and 49 cm⁻¹ at L.", "The following don't count as values, since they need every mode to be real. With every imaginary mode taken as a real one of the same size, the sums over the zone give a mean frequency of 60 cm⁻¹, a zero-point energy of 11.2 meV per atom, and at 298 K an entropy of 58.5 and a heat capacity of 24.7 J/(K·mol of atoms).", "Along (ζ, 0, 0), ζ = 0: 8i (×3), 0 (×3); ζ = 1/4*: 16 (×2), 28 (×2), 38, 102; ζ = 1/2: 19 (×2), 39 (×2), 64, 98; ζ = 3/4*: 20 (×2), 44, 46 (×2), 82; ζ = 1: 19 (×2), 25, 48 (×2), 63.", "Along (ζ, ζ, 0), ζ = 0: as above; ζ = 1/4: 16, 30, 32, 47, 74, 120; ζ = 1/2: 26, 47, 54, 75, 85, 99; ζ = 3/4: 27, 35, 49, 61, 76, 90; ζ = 1: 19 (×2), 25, 48 (×2), 63.", "Along (ζ, ζ, ζ), ζ = 0: as above; ζ = 1/8*: 19 (×2), 28, 46 (×2), 88; ζ = 1/4*: 33 (×2), 49, 76 (×2), 123; ζ = 3/8*: 44 (×2), 74, 86 (×2), 111; ζ = 1/2: 49 (×2), 86 (×2), 86, 101."], "on_the_method": {"caveats": ["Stability: there are imaginary modes at 1 of the 11 wavevectors that were calculated.", "The following don't count as values, since they need every mode to be real. With every imaginary mode taken as a real one of the same size, the sums over the zone give a mean frequency of 60 cm⁻¹, a zero-point energy of 11.2 meV per atom, and at 298 K an entropy of 58.5 and a heat capacity of 24.7 J/(K·mol of atoms)."]}}, "run_times": {"this_calculation": ["The learned potential PET-OMat, relaxation, and finite-displacement phonons in a supercell (256 atoms, 12 displacements): 15 s on 4 vCPUs (AMD EPYC).", "phonopy, phonon spectrum and thermal properties from given force constants (2 atoms): 2 s on 4 vCPUs (AMD EPYC).", "phonopy, phonon dispersion from given force constants (2 atoms): 2 s on 4 vCPUs (AMD EPYC).", "Together these used 76 vCPU-seconds."]}}